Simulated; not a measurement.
{"formula": "C8H20N2O10", "space_group": "P2_1/c", "property": "relaxed structure and formation energy", "method": {"name": "r²SCAN+rVV10", "program": "dft", "known_error": "On molecular and organic crystals with hydrogen in our tests, none with a Hubbard U, it put 14 formation energies 0.1 eV per atom below their measured enthalpies, and made volumes 5% too small, on average. Its competing phases and elements may have used any of our builds. Put on one zero, their energies agreed within 0.13 meV per atom in nine of ten, but about one magnetic run in fifty ended in another state."}, "notes": ["The hull is built from a list of measured and predicted phases of these elements, in the same method. Most of those were relaxed by a learned potential and then loosely by DFT, which in a few left the potential's cell as it was.", "The formation energy leaves out zero-point energy, which matters with so much hydrogen, and in our tests those of compounds rich in N–H bonds lay 0.06 to 0.19 eV per atom below their measured enthalpies.", "The cohesive energy is relative to free atoms, and not to free molecules.", "An organic compound can lie far above the hull and still keep, since its bonds change only over high barriers.", "The groups are judged by their atoms' distances, and leave out bonds to metals.", "A label such as C1 counts that element's sites, in the structure's order.", "The formation energy is relative to graphite, H₂ molecules, O₂ molecules and N₂ molecules.", "Our list of phases has no other structure of this formula, so none was compared.", "In a crystal of molecules, the gap in r²SCAN+rVV10 was typically 35 to 45% narrower than by G₀W₀ in our tests."], "values": {"formation_energy_eV_per_atom": -0.693, "energy_above_hull_meV_per_atom": 130, "cohesive_energy_eV_per_atom": 4.36, "band_gap_eV": 4.24, "gap_is_direct": true, "least_direct_gap_eV": 4.24, "density_g_per_cm3": 1.54, "volume_Å3_per_atom": 8.19, "magnetic_order": "none", "covalent_groups_of_non_metals_per_formula_unit": {"CH4O": 2, "C2O4": 1, "C2H6NO2": 2}, "dimensions_of_bonding": 0, "is_polar": false, "nearest_neighbours_Å": {"H–O": 0.98, "H–N": 1.04, "C–H": 1.09, "C–O": 1.23}, "neighbours": {"C1": "3 H at 1.09 Å and 1 O at 1.43 Å", "C2 and C4": "2 O at 1.23 to 1.29 Å (126° apart) and 1 C at 1.50 to 1.55 Å", "C3": "2 H at 1.09 Å (109° apart), 1 N at 1.47 Å and 1 C at 1.50 Å (N–C–C 111°)", "H1, H2, H3, H4 and H10": "1 C at 1.09 Å", "H5": "1 O at 0.98 Å, facing 1 O at 1.76 Å (O–H···O 172°)", "H6 and H7": "1 N at 1.04 Å, facing 1 O at 1.77 to 1.80 Å (N–H···O 161 to 175°)", "H8": "2 O at 1.11 and 1.33 Å (176° apart)", "H9": "1 N at 1.04 Å, facing 1 O at 1.73 Å (N–H···O 163°)", "O1 and O4": "1 C at 1.23 to 1.25 Å", "O2": "1 H at 0.98 Å and 1 C at 1.43 Å", "O3": "1 C at 1.26 Å and 1 H at 1.33 Å", "O5": "1 H at 1.11 Å and 1 C at 1.29 Å", "N": "3 H at 1.04 Å and 1 C at 1.47 Å"}, "lowest_mixture_of_other_formulas": [{"formula": "(NH4)4(CO3)(HCO3)2·H2O", "space_group": "Fmm2", "share_of_atoms": 0.463, "formation_energy_eV_per_atom": -0.915, "structure_is_from": "the Materials Project"}, {"formula": "H2O", "space_group": "R-3", "share_of_atoms": 0.375, "formation_energy_eV_per_atom": -1.067, "structure_is_from": "the Materials Project"}, {"formula": "C", "share_of_atoms": 0.163}], "energy_above_that_mixture_meV_per_atom": 130}, "structure": {"cell": {"a": 4.843, "b": 11.035, "c": 12.811, "beta": 106.8}, "sites": [["C", "4e", 0.0166, 0.152, 0.3956], ["C", "4e", 0.0951, 0.5268, 0.4663], ["C", "4e", 0.3956, 0.1719, 0.729], ["C", "4e", 0.4674, 0.7117, 0.8568], ["H", "4e", 0.0194, 0.1277, 0.3132], ["H", "4e", 0.0522, 0.2496, 0.4073], ["H", "4e", 0.1902, 0.102, 0.4531], ["H", "4e", 0.162, 0.182, 0.6974], ["H", "4e", 0.2649, 0.6347, 0.0197], ["H", "4e", 0.3426, 0.017, 0.8094], ["H", "4e", 0.318, 0.5352, 0.6975], ["H", "4e", 0.4238, 0.6479, 0.4492], ["H", "4e", 0.4169, 0.5108, 0.1913], ["H", "4e", 0.4733, 0.2295, 0.801], ["O", "4e", 0.051, 0.0076, 0.87], ["O", "4e", 0.2588, 0.6183, 0.0941], ["O", "4e", 0.2843, 0.6022, 0.5159], ["O", "4e", 0.3033, 0.6444, 0.8875], ["O", "4e", 0.4585, 0.1798, 0.1079], ["N", "4e", 0.4656, 0.0448, 0.7597]], "relaxed_in": "r²SCAN+rVV10", "before_relaxation": {"source": "a measured one from the Crystallography Open Database", "space_group": "P2_1/c", "cell": {"a": 5.007, "b": 11.329, "c": 12.893, "beta": 106.08}, "sites": [["C", "4e", 0.0073, 0.1492, 0.3971], ["C", "4e", 0.089, 0.5246, 0.4642], ["C", "4e", 0.3919, 0.1731, 0.7275], ["C", "4e", 0.4639, 0.7131, 0.8553], ["H", "4e", 0.018, 0.1374, 0.3246], ["H", "4e", 0.0331, 0.2313, 0.4154], ["H", "4e", 0.1496, 0.1037, 0.446], ["H", "4e", 0.206, 0.1818, 0.6986], ["H", "4e", 0.274, 0.626, 0.038], ["H", "4e", 0.342, 0.0266, 0.7983], ["H", "4e", 0.359, 0.5375, 0.707], ["H", "4e", 0.406, 0.644, 0.446], ["H", "4e", 0.422, 0.5007, 0.1989], ["H", "4e", 0.447, 0.2237, 0.7913], ["O", "4e", 0.0427, 0.0108, 0.87], ["O", "4e", 0.2559, 0.6125, 0.0951], ["O", "4e", 0.2722, 0.5992, 0.5105], ["O", "4e", 0.3114, 0.6462, 0.8861], ["O", "4e", 0.4777, 0.1798, 0.1138], ["N", "4e", 0.4604, 0.0502, 0.7599]]}}, "measured": ["Measured at 295 K: a = 5.007 Å, b = 11.329 Å, c = 12.893 Å and β = 106.08° (Tumanov et al., Acta Crystallographica C, 2010; COD 2017682). The relaxed volume is 6.7% smaller. In the measured cell, the relaxed fractional coordinates put every atom but H within 0.11 Å of its measured place, and every H within 0.27 Å. A measured place of H is often rough, above all where it was found with X-rays, which hardly see H and put it too near the atom that it is bonded to."], "notes_on_the_results": {"notes": ["DFT reaches this structure both by itself and after a learned potential has taken the relaxation's first steps. No distortion of lower symmetry was looked for, except any that an order of spins or orbitals brings, so the crystal may be unstable against one.", "Its volume ends 7% smaller than in the measured structure from which it began. The calculation leaves out thermal and zero-point expansion.", "The strongest bonds, judged by their lengths, form separate C₆H₁₂O₈N₂ and CH₄O groups, and the shortest contact between those is H–O at 1.73 Å. Between atoms other than H it is O–O at 2.73 Å.", "No moments survive from a start with parallel spins.", "The band gap is direct, at the zone-boundary point k = (0.5, 0, 0). Here k is in the reciprocal axes of the conventional cell."]}, "run_times": {"relaxation_and_ground_state": ["The learned potential PET-MAD, first guess at the structure, which DFT may not use (80 atoms): 40 s on 4 vCPUs (AMD EPYC).", "r²SCAN+rVV10 single point, 2 runs (80 atoms, 16 k-points, spin-polarised): 12 to 15 s each on 16 vCPUs (Intel Xeon).", "r²SCAN+rVV10 relaxation, 4 runs (80 atoms): from 10 s (12 k-points, 3 steps) to 49 s (16 k-points, 13 steps) on 16 vCPUs, summing to 1.8 min.", "r²SCAN+rVV10 single point with band energies, 2 runs (80 atoms, 20 k-points): 27 s (bands at 55 k-points) and 30 s (bands at 32 k-points) on 16 vCPUs (Intel Xeon).", "Together these used 54 vCPU-minutes."]}}